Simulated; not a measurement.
{"formula": "Ni3V2O8", "space_group": "Cmce", "property": "the elastic constants, and the bulk, shear and Young's moduli", "method": {"name": "small strains, starting from the crystal as relaxed in optB86b-vdW", "program": "VASP 6.6.1", "run_in": "optB86b-vdW", "as_run": ["VASP strained the relaxed crystal, in optB86b-vdW."], "in_general": "The cell is strained slightly along each independent direction, its atoms are relaxed, and the elastic constants are read from the stresses, in the ground state's own method and magnetic order. The moduli are Hill's means for a dense polycrystal at 0 K. They say how a perfect crystal gives at first, and nothing of when it yields or breaks. Our DFT code, VASP or ABINIT gives the forces and stresses, and our own scripts fit the constants to them. Outside our DFT code they also relax the atoms, and they correct VASP's stress for its cutoff."}, "notes": ["VASP strained the relaxed crystal, in optB86b-vdW."], "structure": {"cell": {"a": 5.863, "b": 11.388, "c": 8.177}, "sites": [["Ni", "4a", 0, 0, 0], ["Ni", "8e", 0.25, 0.1299, 0.25], ["V", "8f", 0, 0.1252, 0.618], ["O", "8f", 0, 0.0002, 0.2461], ["O", "8f", 0, 0.2471, 0.2335], ["O", "16g", 0.2393, 0.1187, 0.4965]], "relaxed_in": "optB86b-vdW", "starting_structure": "a measured one from the Crystallography Open Database"}, "values": {"bulk_modulus_in_GPa": 139, "shear_modulus_in_GPa": 65, "Young's_modulus_in_GPa": 168}, "notes_on_the_results": {"notes": ["Elastic constants in GPa (atoms relaxed under strains of about 1%, x along a and y in the plane of a and b, averaged over magnetic domains): C₁₁ = 220, C₁₂ = 97.5, C₁₃ = 94.0, C₂₂ = 239, C₂₃ = 95.7, C₃₃ = 222, C₄₄ = 59.2, C₅₅ = 69.5, C₆₆ = 63.5.", "A polycrystal, by Hill's mean: bulk modulus 139 GPa, shear modulus 64.6 GPa, Young's modulus 168 GPa, Poisson's ratio 0.30."]}, "run_times": {"this_calculation": ["The learned potential PET-OMat, finite-difference Hessian to precondition DFT's relaxation, 9 runs (26 atoms): 14 to 28 s each on 4 vCPUs (Intel Xeon), summing to 3.5 min.", "VASP, optB86b-vdW relaxation in a fixed cell for the elastic constants, 9 runs (26 atoms, 210 k-points, spin-polarised): from 26 min (2 steps) to 2.5 h (9 steps) on 32 vCPUs, summing to 13 h.", "Together these used 407 vCPU-hours."]}}